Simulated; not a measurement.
{"formula": "SrCaMgAs2", "space_group": "Cmc2_1", "property": "lattice thermal conductivity", "of": {"temperature_K": 300}, "method": {"name": "the phonons' Boltzmann equation with three-phonon, four-phonon and isotope scattering, and wave-like tunnelling between branches, on forces from r²SCAN+rVV10", "program": "The DFT code, phono3py 4.13 and FourPhonon 1.3, with our own scripts for the force constants", "known_error": "In our test of r²SCAN near 300 K on 44 crystals that are bonded in three dimensions, it lay typically 13% above single crystals' measured values and 50% above polycrystals', and one in ten was off by a factor of 2."}, "notes": ["Sr and Mg are ordered here on sites with like surroundings, over which a real sample may mix them at random. The conductivity is the ordered model's. Scattering by disorder is left out, so the disordered alloy's may be several times lower, above all where it mixes unlike masses.", "The conductivity is a mean over directions, for the perfect lattice as it is at 0 K, whether or not that survives to this temperature.", "The force constants were fitted to the forces in 142 randomly displaced supercells, with Born charges found by perturbation theory with r²SCAN.", "The strongest bonds set the cubic forces' share, which says little of a loosely held atom.", "The carriers' medians are weighted by the heat that each mode carries, and that of the free path needn't be the product of the other two. These medians follow whichever modes still carry the heat, so more scattering can raise them.", "Branches are counted from the lowest at each wavevector.", "The phonons' mesh has 810 wavevectors, and a listed mode's share of the heat is that of all its equivalent wavevectors together. The modes nearest Γ also stand for the longer waves that the mesh misses, so their shares, and those of the lowest frequencies, depend on the mesh.", "Tunnelling between branches is in the conductivity, and is left out of the shares of the heat and of the medians.", "An element's sites are numbered in the order in which the structure lists them.", "Wavevectors q are in the reciprocal axes of the conventional cell. After ≡ comes the shortest equivalent one.", "The remaining notes are on the crystal's structure and ground state.", "The gap in r²SCAN+rVV10 is typically 20 to 30% too narrow, by our tests."], "values": {"conductivity_W_per_m_K": 2.9, "conductivity_by_axis_W_per_m_K": {"a": 3.6, "b": 2.3, "c": 2.7}, "isotopically_pure_conductivity_W_per_m_K": 2.9, "conductivity_in_100_nm_grains_W_per_m_K": 2.1, "conductivity_by_axis_within_one_100_nm_grain_W_per_m_K": {"a": 2.6, "b": 1.6, "c": 2.0}, "frequency_below_which_heat_is_carried_in_100_nm_grains_cm-1": {"50%": 65, "90%": 135}, "percent_of_heat_by_the_lowest_three_branches_in_100_nm_grains": 59, "lattice_thermal_diffusivity_mm2_per_s": 1.9, "isochoric_heat_capacity_MJ_per_m3_K": 1.49, "heat_carriers": {"median_free_path_nm": 26, "median_speed_km_per_s": 2.4, "median_lifetime_ps": 9.1, "percent_of_heat_capacity_that_carries_half_the_heat": 1.1}, "frequency_below_which_heat_is_carried_cm-1": {"50%": 49, "90%": 124}, "percent_of_heat_by_frequency_cm-1": {"0 to 20": 11, "20 to 40": 29, "40 to 60": 19, "60 to 80": 14, "80 to 100": 11, "100 to 120": 6, "120 to 140": 5, "140 to 160": 2, "over 160": 4}, "percent_of_heat_by_branch": {"1": 22, "2": 21, "3": 27, "4": 5, "5": 4, "6": 3, "7 to 30": 18}, "modes_that_carry_the_most_heat": [{"branch": 3, "at": "q = (1/15, 0, 0)", "equivalent_wavevectors": 2, "frequency_cm-1": 27, "speed_km_per_s": 5.2, "lifetime_ps": 48, "percent_of_heat": 3.0}, {"branch": 3, "at": "q = (1/15, 0, 1/9)", "equivalent_wavevectors": 4, "frequency_cm-1": 36, "speed_km_per_s": 4.8, "lifetime_ps": 24, "percent_of_heat": 2.4}, {"branch": 3, "at": "q = (0, 1/3, 1/9)", "equivalent_wavevectors": 4, "frequency_cm-1": 39, "speed_km_per_s": 4.5, "lifetime_ps": 24, "percent_of_heat": 2.4}, {"branch": 3, "at": "q = (0, 0, 1/9)", "equivalent_wavevectors": 2, "frequency_cm-1": 19, "speed_km_per_s": 3.4, "lifetime_ps": 81, "percent_of_heat": 2.3}, {"branch": 2, "at": "q = (1/15, 1/3, 1/9)", "equivalent_wavevectors": 8, "frequency_cm-1": 28, "speed_km_per_s": 2.9, "lifetime_ps": 31, "percent_of_heat": 2.1}, {"branch": 1, "at": "q = (1/15, 0, 1/9)", "equivalent_wavevectors": 4, "frequency_cm-1": 17, "speed_km_per_s": 2.3, "lifetime_ps": 95, "percent_of_heat": 2.1}, {"branch": 3, "at": "q = (1/15, 1/3, 1/9)", "equivalent_wavevectors": 8, "frequency_cm-1": 49, "speed_km_per_s": 4.8, "lifetime_ps": 11, "percent_of_heat": 2.1}, {"branch": 3, "at": "q = (0, 1/3, 0)", "equivalent_wavevectors": 2, "frequency_cm-1": 31, "speed_km_per_s": 4.6, "lifetime_ps": 27, "percent_of_heat": 1.9}], "heat_capacity_weighted_anharmonic_linewidth_percent_of_frequency": 1.4, "cubic_forces_at_classical_thermal_displacements_percent_of_harmonic": 17, "four_phonon_percent_of_heat_carrying_phonons_scattering": 8, "tunnelling_percent_of_conductivity": 5}, "structure": {"cell": {"a": 4.376, "b": 16.999, "c": 7.066}, "sites": [["Sr", "4a", 0, 0.1994, 0], ["Ca", "4a", 0, 0.0282, 0.309], ["Mg", "4a", 0, 0.404, 0.1455], ["As", "4a", 0, 0.1695, 0.5476], ["As", "4a", 0, 0.4419, 0.519]], "relaxed_in": "r²SCAN+rVV10", "starting_structure": "a calculated one, made by putting other elements into a structure from the Materials Project or the Crystallography Open Database and relaxing it with the learned potential PET-OMat"}, "ground_state": {"method": "r²SCAN+rVV10", "program": "dft", "energy_above_hull_meV_per_atom": 0, "magnetic_order": "none"}, "notes_on_the_results": {"notes": ["The conductivity would be 9% higher without four-phonon scattering, and 1% lower in the relaxation-time approximation.", "Our own correction for the longest sound waves, which phono3py's mesh samples poorly, gives 11% of the conductivity.", "The grains' walls are taken to scatter every phonon. The conductivity in grains includes 0.14 W/(m K) of tunnelling, which was calculated again with the walls' scattering added to the modes' widths. The values by axis within one grain include tunnelling.", "Tunnelling isn't calculated again for the mean values without four-phonon scattering and with one isotope of each element, but is held at 0.13 W/(m K).", "By the fitted force constants, the lowest optical mode at Γ is 77 cm⁻¹, with 68% of its kinetic energy on Sr and 24% on As (13% on As1 and 11% on As2); and the lowest mode of the waves that double the cell, at q = (1, 0, 1/2) ≡ (0, 1, 1/2), is 39 cm⁻¹, with 51% of its kinetic energy on Sr and 37% on As (28% on As1). Under 40 cm⁻¹ the fit can be off by tens of cm⁻¹, and can hide a weak instability. A mode can be low because its atoms are heavy, so these shares needn't show which atom is held most loosely.", "A separate calculation of its harmonic spectrum, by frozen waves, found no imaginary mode at its own wavevectors."]}, "run_times": {"this_property": ["Drawing of randomly displaced supercells: 1 s on 4 vCPUs (AMD EPYC).", "r²SCAN+rVV10 single point, 144 runs: from 6 s (30 atoms, 2×2×2 k-mesh) to 35 s (50 atoms, 24 k-points) on 16 vCPUs (AMD EPYC), summing to 29 min.", "r²SCAN+rVV10 single point, 2 runs (40 atoms, 4 k-points): 25 to 26 s each on 4 vCPUs (AMD EPYC).", "r²SCAN DFPT permittivity and Born charges with their ground state (10 atoms, 60 k-points, 300-point k-mesh for the density and further k-points of its own for the field's response): 70 s on 16 vCPUs (AMD EPYC).", "phono3py and FourPhonon, phonon Boltzmann transport with three-phonon scattering and randomly sampled four-phonon processes, after a fit of force constants to given forces (10 atoms, 810 three-phonon q-points): 4.5 min on 16 vCPUs (Intel Xeon).", "Together these used 9.3 vCPU-hours."]}}